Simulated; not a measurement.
{"formula": "FePd4Ag2", "space_group": "R-3m", "property": "magnetic ground state among collinear orders", "method": {"name": "r²SCAN", "program": "dft", "known_error": "On metals of V to Ni other than oxides and halides in our tests, it told rightly whether a magnet has a net moment or is an antiferromagnet in 82 of 96, made strong magnets' net moments 14% too large on average, and gave moments to 13 of 22 that have no magnetic order. Its competing phases and elements may have used any of our builds. Put on one zero, their energies agreed within 0.13 meV per atom in nine of ten, but about one magnetic run in fifty ended in another state."}, "notes": ["The moments are spins alone, and a site's is that within a sphere whose radius is about 0.4 of its atom's shortest bond.", "A label such as Pd2 counts that element's sites, in the structure's order.", "r²SCAN puts the magnetic metals Cr, Fe and Co too low in energy beside many of their compounds, so one that has been made can seem unstable, most of all where that element is among its competing phases.", "Plain r²SCAN's moments in the antiferromagnetic metals that we tested were about right where the measured ones are large, but 1 to 2 μB too high where those are about 2 μB or less. Plain r²SCAN also gives moments, small or large, to many metals that have no magnetic order."], "caution": "Some of these results are doubtful; see the notes after them.", "values": {"magnetic_order": "antiferromagnetic", "kind_of_order_is_decided_in_this_method": false, "net_moment_μB_per_formula_unit": 0.0, "site_moments_μB": {"Fe": [3.32, -3.32], "Pd2": [0.27, -0.27]}, "list_of_orders": [{"order": "the ground state's order (spins opposed in none of the Fe–Fe pairs at 2.79 Å, none at 4.83 Å and all at 15.89 Å)", "energy_meV_per_magnetic_atom": -9.1}, {"order": "parallel spins", "energy_meV_per_magnetic_atom": 0}, {"order": "spins opposed in none of the Fe–Fe pairs at 2.79 Å, none at 4.83 Å and half at 15.89 Å", "energy_meV_per_magnetic_atom": 0.4}, {"order": "spins opposed in 1/3 of the Fe–Fe pairs at 2.79 Å, 2/3 at 4.83 Å and 5/6 at 15.89 Å", "energy_meV_per_magnetic_atom": 103}]}, "structure": {"cell": {"a": 2.791, "c": 47.351}, "sites": [["Fe", "3a", 0, 0, 0], ["Pd", "6c", 0, 0, 0.1426], ["Pd", "6c", 0, 0, 0.29], ["Ag", "6c", 0, 0, 0.427]], "relaxed_in": "r²SCAN", "starting_structure": "a calculated one from the Alexandria database"}, "ground_state": {"method": "r²SCAN", "program": "dft", "energy_above_hull_meV_per_atom": 63}, "notes_on_the_results": {"notes": ["By their coarse meshes of k-points, the list's energies can be several meV off.", "The magnetic order is undecided, since the lowest states are too close to rank with confidence. One of them has a net moment of 3.8 μB per formula unit, and the values are for another. Spins are parallel out to 15.54 Å, and opposed in all of the Fe–Fe pairs at 15.87 Å and in all at 16.11 Å. The spins form alternating (001) layers, 15.8 Å apart.", "This is the lowest state found from eight collinear starts. The list's distances and energies, per Fe, are from rougher runs with fewer k-points, on the structure relaxed from parallel spins. With the two compared states relaxed and with the full k-points, this state lies 1.1 meV per Fe below parallel spins. The list leaves out further states, from +208 up."]}}